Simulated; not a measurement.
{"formula": "Zn3TeO6", "space_group": "C2/c", "property": "relaxed structure and formation energy", "method": {"name": "r²SCAN", "program": "dft", "known_error": "On oxides and halides in our tests, it missed measured formation enthalpies by 0.07 eV per atom and volumes by 1% on average. Its competing phases and elements may have used any of our builds. Put on one zero, their energies agreed within 0.13 meV per atom in nine of ten, but about one magnetic run in fifty ended in another state."}, "notes": ["A learned potential took the relaxation's first steps, and DFT finished it. No distortion of lower symmetry was looked for, except any that an order of spins or orbitals brings, so the crystal may be unstable against one.", "The values with spin–orbit coupling rest on a further run, with no atom moved. All the others leave it out.", "The hull is built from a list of measured and predicted phases of these elements, in the same method. Most of those were relaxed by a learned potential and then loosely by DFT, which in a few left the potential's cell as it was.", "A label such as Zn1 counts that element's sites, in the structure's order.", "The formation energy is relative to hcp Zn, trigonal Te and O₂ molecules.", "A real form can lie above another if it is made at high pressure or temperature. DFT can also misrank two forms, as r²SCAN puts rutile above anatase, and hcp Co above bcc.", "The gap of an oxide of Zn, Cd, In or tetravalent Sn in r²SCAN is often half the real one."], "structure": {"cell": {"a": 14.878, "b": 8.848, "c": 10.352, "beta": 93.03}, "sites": [["Zn", "4e", 0, 0.2006, 0.25], ["Zn", "8f", 0.0263, 0.3498, 0.5507], ["Zn", "8f", 0.1367, 0.1383, 0.7575], ["Zn", "8f", 0.1626, 0.2652, 0.0576], ["Zn", "8f", 0.2036, 0.1384, 0.4265], ["Te", "4a", 0, 0, 0], ["Te", "8f", 0.1641, 0.4978, 0.3039], ["O", "8f", 0.0708, 0.0215, 0.1583], ["O", "8f", 0.0715, 0.1603, 0.9288], ["O", "8f", 0.0733, 0.1639, 0.4396], ["O", "8f", 0.0729, 0.4978, 0.9277], ["O", "8f", 0.1004, 0.343, 0.2035], ["O", "8f", 0.1094, 0.3423, 0.7], ["O", "8f", 0.2249, 0.3456, 0.9031], ["O", "8f", 0.2368, 0.3493, 0.3985], ["O", "8f", 0.2421, 0.0194, 0.8202]], "relaxed_in": "r²SCAN", "before_relaxation": {"source": "a measured one from the Crystallography Open Database", "space_group": "C2/c", "cell": {"a": 14.89, "b": 8.834, "c": 10.346, "beta": 92.99}, "sites": [["Zn", "4e", 0, 0.201, 0.25], ["Zn", "8f", 0.0265, 0.3505, 0.5522], ["Zn", "8f", 0.1379, 0.1388, 0.7574], ["Zn", "8f", 0.1627, 0.2654, 0.0583], ["Zn", "8f", 0.2036, 0.138, 0.4267], ["Te", "4a", 0, 0, 0], ["Te", "8f", 0.1641, 0.4979, 0.3042], ["O", "8f", 0.0711, 0.0209, 0.1573], ["O", "8f", 0.0712, 0.1596, 0.929], ["O", "8f", 0.073, 0.163, 0.4388], ["O", "8f", 0.0744, 0.4973, 0.9283], ["O", "8f", 0.1007, 0.344, 0.2041], ["O", "8f", 0.109, 0.3427, 0.7012], ["O", "8f", 0.2245, 0.346, 0.9015], ["O", "8f", 0.2368, 0.3498, 0.3977], ["O", "8f", 0.2434, 0.0195, 0.8207]]}}, "values": {"formation_energy_eV_per_atom": -1.466, "energy_above_hull_meV_per_atom": 6, "cohesive_energy_eV_per_atom": 3.84, "band_gap_eV": 1.97, "gap_is_direct": false, "least_direct_gap_eV": 2.08, "density_g_per_cm3": 6.15, "volume_Å3_per_atom": 11.34, "magnetic_order": "none", "formation_energy_with_spin_orbit_eV_per_atom": -1.459, "band_gap_with_spin_orbit_eV": 1.97, "least_direct_gap_with_spin_orbit_eV": 2.09, "dimensions_of_bonding": 3, "is_polar": false, "nearest_neighbours_Å": {"Zn–O": 1.89, "Te–O": 1.91}, "neighbours": {"Zn1": "6 O (2 at 2.03, 2 at 2.15 and 2 at 2.22 Å) [ZnO₆ octahedron, angles 74 to 103°]", "Zn2": "5 O at 1.93 to 2.24 Å [ZnO₅ square pyramid]", "Zn3": "6 O (4 at 1.94 to 2.07 and 2 at 2.55 to 2.67 Å)", "Zn4": "7 O (4 at 1.94 to 2.07 and 3 at 2.66 to 2.78 Å)", "Zn5": "4 O (1 at 1.89, 2 at 1.96 and 1 at 1.98 Å) [ZnO₄, with angles of 89 to 122°]", "Te1 and Te2": "6 O at 1.91 to 1.95 Å [TeO₆ octahedron, angles 83 to 95°]", "O1, O5 and O6": "1 Te at 1.91 to 1.94 Å and 2 Zn at 1.93 to 2.15 Å", "O2 and O3": "1 Te at 1.94 Å and 3 Zn at 1.96 to 2.24 Å", "O4, O7 and O8": "1 Te at 1.92 to 1.94 Å and 3 Zn (2 at 1.96 to 2.02 and 1 at 2.55 to 2.76 Å)", "O9": "3 Zn (1 at 1.89, 1 at 1.97 and 1 at 2.66 Å) and 1 Te at 1.95 Å"}, "shortest_distances_of_other_pairs_Å": {"Zn–Zn": 2.81}, "lowest_mixture_of_other_formulas": [{"formula": "Zn2TeO5", "space_group": "C2/c", "share_of_atoms": 0.8, "formation_energy_eV_per_atom": -1.371, "structure_is_from": "Alexandria"}, {"formula": "ZnO", "space_group": "P6_3mc", "share_of_atoms": 0.2, "formation_energy_eV_per_atom": -1.636, "structure_is_from": "the Materials Project"}], "energy_above_that_mixture_meV_per_atom": -42}, "measured": ["Measured at an unlisted temperature: a = 14.890 Å, b = 8.834 Å, c = 10.346 Å and β = 92.99° (Weil, Acta Crystallographica E, 2006; COD 2211529). The relaxed volume is 0.1% larger. In the measured cell, the relaxed fractional coordinates put every atom within 0.03 Å of its measured place.", "Measured: volume 11.32 Å³/atom (293 K, diffraction)."], "notes_on_the_results": {"notes": ["Through its 4 to 7 O, each Zn shares edges with 1 to 5 Zn and 0 to 3 Te, and corners with 3 to 7 Zn and 1 to 4 Te. Through its 6 O, Te1 shares edges with 6 Zn, and corners with 6 Zn. Through its 6 O, Te2 shares edges with 4 Zn, and corners with 8 Zn.", "The crystal lies 6 meV per atom above another structure of this formula, one built by analogy with a form of Zn₂CoTeO₆, in space group C2/c too but with its atoms arranged differently. That structure has a formation energy of −1.472 eV per atom and 11.5 Å³ per atom, and is listed with 20 atoms in its primitive cell. On its own mesh of k-points, that structure's gap is 2.0 eV in r²SCAN.", "The relaxed crystal is itself among the listed phases, one from the Materials Project, and the Materials Project or the COD lists a sample in its space group.", "No moments survive from a start with parallel spins.", "The band gap is indirect, from the zone-boundary point k = (1, 0, 0) to Γ. The least direct gap lies at Γ. Here k is in the reciprocal axes of the conventional cell."]}, "run_times": {"relaxation_and_ground_state": ["The learned potential PET-MAD, first guess at the structure, which DFT may not use (60 atoms): 27 s on 4 vCPUs (AMD EPYC).", "r²SCAN single point, 3 runs (60 atoms): from 17 s (16 k-points) to 28 s (60 k-points) on 16 vCPUs (AMD EPYC), summing to 70 s.", "r²SCAN relaxation (60 atoms, 18 k-points, 6 steps): 25 s on 16 vCPUs (AMD EPYC).", "r²SCAN single point with band energies, 2 runs (60 atoms, 18 k-points): 30 s (bands at 19 k-points) and 31 s (bands at 50 k-points) on 16 vCPUs (AMD EPYC).", "r²SCAN+SOC single point with band energies (60 atoms, 16 k-points, bands at 11 k-points): 75 s on 16 vCPUs (AMD EPYC).", "Together these used 63 vCPU-minutes."]}}